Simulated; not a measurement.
{"formula": "CoGaSn2Te", "space_group": "P4/mmm", "property": "Mössbauer parameters", "of": {"nucleus": "119Sn"}, "method": {"name": "r²SCAN", "program": "dft", "known_error": "In our tests its isomer shifts missed 27 measured ones by 0.12 mm/s on average, and its splittings were typically a quarter off, and too large for tin(II)."}, "notes": ["The parameters are for atoms at rest. Velocities are for the γ ray of 23.87 keV. The splitting has the sign of eQVzz, for the excited level's tabulated quadrupole moment Q of −132 mb (Stone, IAEA, INDC(NDS)-0833, 2021).", "The isomer shift is against CaSnO₃ or SnO₂, from the density at the nucleus by a straight line that is fitted to the measured shifts of 27 sites. How well it ranks similar crystals hasn't been tested.", "Spin–orbit coupling is left out, which can move the gradients at and beside Sn and Te. In our tests it moved some heavy elements' by next to nothing, and Bi's in Bi₂Se₃ by over half."], "values": {"sites": {"Sn": {"isomer_shift_mm_per_s": 2.71, "quadrupole_splitting_mm_per_s": 4.23, "Vzz_1e21_V_per_m2": -51.0, "asymmetry": 0.08, "Vzz_axis": "at right angles to c (towards a neighbouring Co)"}}}, "structure": {"cell": {"a": 4.98, "c": 4.635}, "sites": [["Co", "1a", 0, 0, 0], ["Ga", "1b", 0, 0, 0.5], ["Sn", "2f", 0, 0.5, 0], ["Te", "1d", 0.5, 0.5, 0.5]], "relaxed_in": "r²SCAN", "starting_structure": "a calculated one from the Alexandria database"}, "ground_state": {"method": "r²SCAN", "program": "dft", "energy_above_hull_meV_per_atom": 139, "magnetic_order": "none"}, "notes_on_the_results": {"notes": ["By Löwdin's projections, Sn's valence shell holds 1.62 s and 2.21 p electrons, of which the p orbital along the axis of Vzz holds 1.03 electrons, and the two across it 0.59 each on average. These counts move charge from anions to cations, so they compare only between sites with like neighbours, and to about 0.03 electron. In our tests such counts followed large changes of a gradient, but not always those of about 10%. In a few test crystals an s electron was worth about +3.6 mm/s of shift, and a p electron −0.4."]}, "run_times": {"this_property": ["r²SCAN single point with electric field gradients, 2 runs (5 atoms): 25 s (1,600 k-points) and 41 s (3,528 k-points) on 4 vCPUs (AMD EPYC).", "r²SCAN single point (5 atoms, 768 k-points): 19 s on 4 vCPUs (AMD EPYC).", "Together these used 5.7 vCPU-minutes."]}}